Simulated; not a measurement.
{"title": "Selective deposition: binding and first reactions of NH₃ [ammonia] on bare Ru(0001)", "notation": "A star marks what is bound to the surface.", "series": [{"series": "Selective deposition: NH₃ [ammonia] on each surface", "what_changes": "the surface"}, {"series": "Selective deposition: each co-reactant on bare Ru(0001)", "what_changes": "the co-reactant"}], "method": {"slab": "The slab was cut from the bulk crystal, with 4 atomic layers. The lowest 2 are held at the bulk's places. For this record DFT relaxed all but the 32 held atoms of the slab's 64 (Ru₆₄), in a periodic cell of 10.79 by 10.79 Å at 120° (1.01 nm²) that is 22.5 Å high.", "dft": "Plane-wave PAW DFT, with a cutoff of 510 eV (around which the plane waves fade out), a 3×3 mesh of k-points shifted from Γ by 0.5 and 0.5 of a step, Gaussian smearing of 0.2 eV and a dipole correction. Each gas is one molecule in a box, at the same cutoff. Structures were converged on r²SCAN+rVV10's own forces, to 0.03 eV/Å unless a doubt says otherwise, by our optimiser, in which a learned potential only chooses the next point. Each energy is then a single point with a search for lower electronic states, magnetic ones included. The values in optB88-vdW, rev-vdW-DF2 and RPBE are such single points on r²SCAN+rVV10's structures, and not those methods' own minima or saddles. RPBE has no dispersion term, so can put a state that dispersion binds, as it does a large adsorbed molecule, far too high.", "search_for_poses": "Poses of the whole molecule were proposed by the learned potential PET-MAD-S 1.6.0 and another learned potential, from 208 starts and by brief heating. DFT relaxed 3 of the lowest. The bound state is the lowest that stayed whole, of those and of the reactions' own starts, and a lower one may exist.", "search_for_reactions": "The sorts of reaction were chosen by rule, from the molecule's groups and the face's sites. Each was searched with the potential PET-MAD (PET-MAD-S 1.6, learned from r²SCAN without spin), with D3(BJ) added, from many docked starts at a few sites of each kind and from the lowest poses, by climbing from half-made bonds and by driving them. DFT followed the likeliest paths of the likeliest sorts, going by their tops and by how firmly their products are held. A product is its own path's, and a lower one may lie at another site. A saddle has a negative curvature in DFT, and was followed down on both sides. No barrier was searched for between the gas, the bound state and a path's own start. A lower path, or another reaction altogether, may exist.", "warnings": "The optimiser's points go through the program's interface for dynamics, which can warn of a trajectory's energy whenever the search jumps to an unrelated structure. A real change of electronic state at a given structure shows against its single point, and is then listed as a doubt.", "states": "All of these are r²SCAN+rVV10's, unless a key names another method. An atom's number is its place in the cell, and a bonded neighbour is any atom within about 1.3 times the sum of the covalent radii, which at a saddle can be a mere contact. Energies count from the surface before the step, with any arriving gas far away. An imaginary wavenumber is from DFT's curvature along a direction that the optimiser's model gave, so its size is a lower limit. Where a molecule has no bound empty level, its LUMO is a state of its box. A d band's centre is taken from 10 eV below the Fermi level to 5 eV above. The dipole is the whole cell's, and is positive where its positive end is on top. Lists of vibrations hold the other atoms still, and so can give a smaller imaginary one. Positions are those of the molecule and the atoms that hold it, with the vacuum along +z."}, "known_errors": ["This method's transition states missed our check against measurements: r²SCAN+rVV10 put 18 of 19, mostly of small molecules on silicon and metals, lower against the gas than experiments do, and was off by 0.38 eV on average (76% of their mean size, or 3.7 decades in a rate at 250 °C), and rev-vdW-DF2 by 0.30 eV (59%). A second check judged r²SCAN+rVV10's mean errors by pass marks that we fixed beforehand. Its measurements are mostly of small molecules, and its desorptions mostly of weakly bound ones, near 200 K. The 55 free-energy barriers to desorption from metals were 22% off, mostly too high, which passes, but is no better than guessing one value for all (rev-vdW-DF2 was 30% off, mostly too low, and misses). Without Au and Ag r²SCAN+rVV10's error is 32%, which would miss. The 31 on bare oxides and graphite were 18% off, which passes (rev-vdW-DF2 was 29% off, and misses). The 20 prefactors of desorption were 1.5 decades off, mostly too high, which only just passes, but is no better than guessing one value for all. The 16 free-energy barriers to a first reaction on metals were 26% off, mostly too low, which misses (rev-vdW-DF2 was 26% off, mostly too low, and misses). The 14 free-energy barriers to a layer's decomposition on metals were 51% off, mostly too high, which misses, and is no better than guessing one value for all (rev-vdW-DF2 was 50% off, and misses). The worst was four times too high, in a perfect layer that left its fragments no free site, and 3 more layers gave no value. The 10 chances that a precursor reacts at a collision were 4.2 decades off, too high in 8, which misses, and is no better than guessing one value for all (rev-vdW-DF2 was 4.0 decades off, too high in 8, and misses). About half of those references are our estimates from the dose that saturates a face, whereas the calculation is for its best site. The 12 chances that H₂ or CH₄ reacts at a collision with a metal were 1.6 decades off, too high in 12, which passes (rev-vdW-DF2 was 1.0 decades off, too high in 10, and passes). The 43 full layers' densities were 27% off, which misses. On metals the outcome was right for 42 of 43 molecules that react on heating, and 18 of 27 that leave whole, which misses. Another 5 of its slowest cases hadn't ended. No rate was checked for a precursor of Mo, Ru or Hf, on a native oxide, or for any precursor on a layer.", "In r²SCAN+rVV10, 39 bound states moved by 0.02 eV on average (1% of the binding), and by 0.2 eV at most. The tops of 34 fastest reactions moved by 0.11 eV (11% of the barrier): four were lower by 0.1 to 0.5 eV, and three were higher, the worst by 0.8 and 1.2 eV. Once a slower reaction's top fell by 0.5 eV, which made it the fastest. Both searches share their potentials and their rules for sites, so they can miss the same path.", "Outside the rates, energies are electronic ones, extrapolated to no smearing, with no zero-point, thermal or entropy terms and no spin–orbit coupling. They hold for this slab and coverage, and the slab's size wasn't varied for this case.", "The face is one ideal slab, without steps, defects or impurities other than any that its description names, and it carries one such molecule in each cell.", "These are calculated steps on ideal slabs, and no forecast of whether or where a film grows, even where the methods agree. A rule that we built on such steps called 22 of 50 published cases of selective deposition rightly (44%), where always saying “no selectivity” gets 25."], "binding": {"value": {"quantity": "adsorption energy, which is negative where it binds. With its sign turned it's the barrier to desorption, if none lies in the way of adsorption", "eV": {"r²SCAN+rVV10": -1.3, "optB88-vdW": -1.15, "rev-vdW-DF2": -1.18, "RPBE": -0.63}, "agreement": "The slab's 3 methods with dispersion agree on the sign, and span 0.15 eV, or 12% of r²SCAN+rVV10's value. RPBE, without dispersion, has the same sign as r²SCAN+rVV10."}, "relaxed_poses_above_the_lowest_in_r²SCAN+rVV10_eV": "0.00, 0.00, 0.00. These are the relaxations' own energies, before any search for a lower magnetic state.", "held_by": "1 bond between its N and the face's Ru", "shortest_distances_Å": {"its N to the face's Ru": 2.2}, "states": {"the surface alone": {"bonded_neighbours_Å": {"Ru49": "9 Ru at 2.57 to 2.70"}, "bader_charges_e": {"Ru49": -0.06}, "work_function_eV": 5.15, "d_band_centres_from_the_fermi_level_eV": {"Ru49": -1.65}, "dipole_e_Å": 0.02}, "the free molecule": {"bonded_neighbours_Å": {"N65": "H67 1.01, H66 1.01, H68 1.01", "H67": "N65 1.01"}, "bader_charges_e": {"N65": -1.05, "H67": 0.35}, "homo_lumo_gap_eV": {"r²SCAN+rVV10": 6.23}}, "the bound molecule": {"bonded_neighbours_Å": {"Ru49": "N65 2.20, 9 Ru at 2.62 to 2.73", "N65": "H68 1.02, H66 1.02, H67 1.02, Ru49 2.20", "H67": "N65 1.02"}, "bader_charges_e": {"Ru49": 0.12, "N65": -1.08, "H67": 0.4, "sum over the atoms from the gas": 0.13}, "work_function_eV": 4.29, "dipole_e_Å": 0.5}}, "vibrations": {"method": "r²SCAN+rVV10, harmonic, with imaginary wavenumbers written as negative", "moving_atoms": "H3N", "zero_point_energy_less_the_reactants_eV": 0.11, "wavenumbers_per_cm": [3536, 3535, 3407, 1625, 1624, 1181, 593, 592, 353, 115, 115, 59]}, "positions_Å": "Ru49 1.35 0.78 12.36; N65 1.34 0.78 14.56; H66 0.51 0.33 14.91; H67 2.15 0.28 14.91; H68 1.37 1.73 14.91"}, "reactions": [{"sort": "scission of its N–H bond", "equation": "NH₃ → NH₂* + H*", "reacting_bonds": {"where_the_path's_search_began": "over one Ru atom", "bonds_to_break": ["N65–H66"], "pairs_that_the_search_drew_together": ["H66–Ru55", "N65–Ru55"]}, "outcome": "One saddle was found on the path.", "values": [{"quantity": "barrier, from the bound molecule to the highest saddle", "eV": {"r²SCAN+rVV10": 1.23, "optB88-vdW": 1.25, "rev-vdW-DF2": 1.2, "RPBE": 1.35}, "agreement": "The slab's 3 methods with dispersion span 0.05 eV, or 4% of r²SCAN+rVV10's value."}, {"quantity": "energy of the highest saddle, from the reactants apart", "eV": {"r²SCAN+rVV10": -0.06, "optB88-vdW": 0.1, "rev-vdW-DF2": 0.02, "RPBE": 0.72}, "agreement": "The slab's 3 methods with dispersion disagree on the sign, and span 0.16 eV, about a value near zero. RPBE, without dispersion, has the opposite sign to r²SCAN+rVV10."}, {"quantity": "reaction energy with all the products on the surface, from the reactants apart", "eV": {"r²SCAN+rVV10": -1.5, "optB88-vdW": -1.25, "rev-vdW-DF2": -1.33, "RPBE": -0.62}, "agreement": "The slab's 3 methods with dispersion agree on the sign, and span 0.25 eV, or 17% of r²SCAN+rVV10's value. RPBE, without dispersion, has the same sign as r²SCAN+rVV10."}], "states": [{"state": "the path's start", "is": "a minimum", "energy_eV": -1.29, "lengths_Å": {"N65–H66": 1.02, "H66–Ru55": 2.73, "N65–Ru55": 2.2}, "bonded_neighbours_Å": {"Ru55": "N65 2.20, 9 Ru at 2.62 to 2.73", "N65": "H68 1.02, H66 1.02, H67 1.02, Ru55 2.20", "H66": "N65 1.02"}, "bader_charges_e": {"Ru55": 0.12, "N65": -1.08, "H66": 0.4, "sum over the atoms from the gas": 0.13}, "work_function_eV": 4.29, "dipole_e_Å": 0.5}, {"state": "the saddle", "is": "a saddle", "energy_eV": -0.06, "lengths_Å": {"N65–H66": 1.41, "H66–Ru55": 3.23, "N65–Ru55": 2.2}, "imaginary_wavenumber_per_cm": 1248, "bonded_neighbours_Å": {"Ru55": "N65 2.20, 9 Ru at 2.62 to 2.75", "N65": "H67 1.02, H68 1.02, Ru50 2.18, Ru55 2.20", "H66": "Ru50 1.70"}, "bader_charges_e": {"Ru55": 0.1, "N65": -1.05, "H66": 0.12, "sum over the atoms from the gas": -0.12}, "work_function_eV": 4.47, "dipole_e_Å": 0.4, "other_bonds_since_the_reactants": "Ru50–N65 and Ru50–H66 formed"}, {"state": "the path's end", "is": "a minimum", "energy_eV": -1.5, "lengths_Å": {"N65–H66": 2.93, "H66–Ru55": 4.21, "N65–Ru55": 2.09}, "bonded_neighbours_Å": {"Ru55": "N65 2.09, 9 Ru at 2.61 to 2.74", "N65": "H67 1.02, H68 1.02, Ru55 2.09, Ru50 2.11", "H66": "Ru50 1.86, Ru61 1.90, Ru62 1.91"}, "bader_charges_e": {"Ru55": 0.16, "N65": -1.11, "H66": -0.29, "sum over the atoms from the gas": -0.63}, "work_function_eV": 4.69, "dipole_e_Å": 0.27, "other_bonds_since_the_reactants": "Ru50–N65, Ru50–H66, Ru61–H66 and Ru62–H66 formed"}], "vibrations_at_its_top": {"method": "r²SCAN+rVV10, harmonic, with imaginary wavenumbers written as negative", "moving_atoms": "H3NRu", "zero_point_energy_less_the_reactants_eV": -0.07, "wavenumbers_per_cm": [3500, 3401, 1764, 1537, 997, 930, 614, 471, 268, 230, 169, 162, 153, 139, -1250]}, "positions_Å": {"the saddle": "Ru50 -0.01 3.12 12.39; Ru55 1.33 5.41 12.36; N65 0.64 4.30 14.12; H66 -0.15 3.13 14.09; H67 1.40 3.96 14.70; H68 -0.01 4.83 14.70", "the path's end": "Ru50 0.03 3.16 12.41; Ru55 1.32 5.43 12.36; Ru61 -1.36 0.76 12.32; Ru62 -2.74 3.12 12.32; N65 0.67 4.36 14.03; H66 -1.34 2.34 13.38; H67 1.39 3.97 14.63; H68 -0.05 4.75 14.63"}}], "rates": {"about": "Rates are by transition-state theory, from each named method's energies on r²SCAN+rVV10's structures, with a value for each temperature. The spread is the range of the methods' logarithms. rev-vdW-DF2 and optB88-vdW are close kin, so their agreement shows little. Gases are ideal, with their translation, rigid rotation, symmetry number and spin. Calculated vibrations are r²SCAN+rVV10's harmonic ones, of the whole molecule and of the surface's light atoms that it engages. A small imaginary one counts as real, and any under 50 cm⁻¹ is raised to that. Every site is taken to cover 0.2 nm², to match the calculated one, to ignore its neighbours and to trap each molecule that strikes it while it's empty. Desorption follows from that by detailed balance. “At once” marks a constant over kT/h, about 10¹³ s⁻¹, where this theory fails and no spread is given. A reaction's rate is how fast an unreacted site is converted for good, if that were its only reaction. A product can fall back until its by-product leaves, or until a further step uses it up, which is assumed to take a second. Only the time that a site spends unreacted is counted, so a rate can exceed that step's. An H atom that splits off an arriving molecule on a metal is assumed not to return. The rate includes the wait for a molecule, so it can't exceed the collisions, and methods that all reach that limit may still differ on the barrier. Tunnelling, other conformers and a weakly bound molecule's free gliding are left out, so the spread isn't the whole error. These are single steps on an ideal face, and not rates of growth.", "celsius": [150, 250, 350, 450], "gas_pressure_Pa": 10, "log10_collisions_with_a_site_per_second": [4.8, 4.7, 4.7, 4.7], "the_whole_molecule": {"vibrations": "calculated", "entropy_of_adsorption_J_per_mol_K_at_250_C_and_1_bar": -133, "desorption": {"log10_prefactor_per_second_at_250_C": 15.5, "arrhenius_activation_energy_eV_at_250_C": {"r²SCAN+rVV10": 1.17, "rev-vdW-DF2": 1.05, "optB88-vdW": 1.03}, "log10_rate_constant_per_second": {"r²SCAN+rVV10": [1.5, 4.2, 6.0, 7.3], "rev-vdW-DF2": [2.9, 5.4, 7.0, 8.1], "optB88-vdW": [3.2, 5.6, 7.1, 8.3], "spread": [1.7, 1.4, 1.1, 1.0]}}, "log10_share_of_sites_taken_if_it_did_not_react": {"r²SCAN+rVV10": [0.0, -0.1, -1.3, -2.6], "rev-vdW-DF2": [0.0, -0.7, -2.3, -3.4], "optB88-vdW": [0.0, -0.9, -2.4, -3.6], "spread": [0.0, 0.8, 1.1, 1.0]}}, "reactions": [{"equation": "NH₃ → NH₂* + H*", "note": "By r²SCAN+rVV10 at 350 °C its H could return within a second, so its rate holds only if that H is carried off.", "vibrations": "calculated", "over_its_transition_state_from_the_bound_molecule": {"log10_prefactor_per_second_at_250_C": 12.2, "arrhenius_activation_energy_eV_at_250_C": {"r²SCAN+rVV10": 1.07, "rev-vdW-DF2": 1.03, "optB88-vdW": 1.09}, "log10_rate_constant_per_second": {"r²SCAN+rVV10": [-0.5, 1.9, 3.6, 4.8], "rev-vdW-DF2": [-0.1, 2.3, 3.9, 5.0], "optB88-vdW": [-0.7, 1.7, 3.4, 4.7], "spread": [0.6, 0.6, 0.5, 0.3]}}, "log10_reverse_rate_constant_per_second": {"r²SCAN+rVV10": [-3.6, -0.3, 1.9, 3.6], "rev-vdW-DF2": [-2.6, 0.5, 2.6, 4.2], "optB88-vdW": [-2.6, 0.5, 2.6, 4.2], "spread": [1.0, 0.8, 0.7, 0.6]}, "log10_chance_that_a_colliding_molecule_reacts_before_it_leaves": {"r²SCAN+rVV10": [-2.0, -2.3, -2.4, -2.5], "rev-vdW-DF2": [-3.0, -3.1, -3.1, -3.1], "optB88-vdW": [-3.9, -3.8, -3.7, -3.6], "spread": [1.9, 1.5, 1.3, 1.1]}, "log10_rate_per_site_per_second": {"r²SCAN+rVV10": [-0.5, 1.8, 2.3, 2.2], "rev-vdW-DF2": [-0.1, 1.6, 1.6, 1.6], "optB88-vdW": [-0.7, 0.9, 1.0, 1.1], "spread": [0.6, 0.9, 1.3, 1.1]}}]}, "run_times": ["placing of the adsorbate's starts, by geometry alone: 2 s on 4 vCPUs (AMD EPYC).", "relaxations with a learned potential, and not DFT, 2 runs (68 atoms): 1 to 14 s each on one shared H100.", "anneals by molecular dynamics, and relaxations with a learned potential, and not DFT, 2 runs (68 atoms): 29 to 47 s each on one shared H100.", "search for poses with the learned potential PET-MAD-S 1.6.0 and D3 (68 atoms): 650 s on 16 vCPUs (AMD EPYC).", "r²SCAN+rVV10 relaxation, with the learned potential PET-MAD choosing the steps, 4 runs (64 to 68 atoms): 74 to 161 s each on 16 vCPUs (AMD EPYC).", "r²SCAN+rVV10 single point, with a search for lower electronic states, 5 runs (64 to 68 atoms): 376 to 458 s each on 16 vCPUs (AMD EPYC).", "r²SCAN+rVV10 relaxation of a molecule in the DFT code, with the learned potential PET-MAD choosing the steps (4 atoms): 13 s on 8 vCPUs (AMD EPYC).", "r²SCAN+rVV10 single point of a molecule in the DFT code, with a search for lower electronic states (4 atoms): 14 s on 8 vCPUs (AMD EPYC).", "search for the step's paths with the learned potential PET-MAD and D3(BJ) (68 atoms): 623 s on 16 vCPUs (Intel Xeon).", "r²SCAN+rVV10 search for saddles and their ends in the DFT code, with the learned potential PET-MAD choosing the steps (68 atoms): 1,334 s on 16 vCPUs (AMD EPYC).", "rev-vdW-DF2 single point of a molecule in the DFT code, with a search for lower electronic states (4 atoms): 10 s on 8 vCPUs (AMD EPYC).", "optB88-vdW single point of a molecule in the DFT code, with a search for lower electronic states (4 atoms): 10 s on 8 vCPUs (AMD EPYC).", "RPBE single point of a molecule in the DFT code, with a search for lower electronic states (4 atoms): 6 s on 8 vCPUs (AMD EPYC).", "rev-vdW-DF2 single point, with a search for lower electronic states, 2 runs (64 to 68 atoms): 174 to 192 s each on 16 vCPUs (AMD EPYC).", "optB88-vdW single point, with a search for lower electronic states, 2 runs (64 to 68 atoms): 180 to 206 s each on 16 vCPUs (AMD EPYC).", "RPBE single point, with a search for lower electronic states, 2 runs (64 to 68 atoms): 171 to 187 s each on 16 vCPUs (AMD EPYC).", "rev-vdW-DF2 single points on 3 structures in the DFT code, with a search for lower electronic states (68 atoms): 621 s on 16 vCPUs (AMD EPYC).", "optB88-vdW single points on 3 structures in the DFT code, with a search for lower electronic states (68 atoms): 628 s on 16 vCPUs (AMD EPYC).", "RPBE single points on 3 structures in the DFT code, with a search for lower electronic states (68 atoms): 550 s on 16 vCPUs (AMD EPYC).", "r²SCAN+rVV10 force constants by finite differences in the DFT code, 4 runs (64 to 68 atoms): 199 to 869 s each on 16 vCPUs (AMD EPYC).", "r²SCAN+rVV10 force constants by finite differences in the DFT code (4 atoms): 52 s on 8 vCPUs (AMD EPYC)."]}